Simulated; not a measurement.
{"series": "Core levels of the products of the adsorption of SiHMe3 on metals with adsorbed O", "what_changes": "the metal, with its usual cover of O", "about": "These values are gathered from the members' own records, and the series may have further members that aren't given here. A pair of members is compared in the methods that have both. The methods disagree on it if two put it in opposite orders, each by more than any stated margin, and it's otherwise too close to tell if one is within that margin. Signs are counted likewise. A percentage is null where the mean size is within the margin. Agreement between methods doesn't show that they're right.", "quantities": [{"quantity": "Si 2p3/2 binding energy from the Fermi level, in eV", "methods_and_checks": ["Plane-wave PAW DFT in VASP 6.6.1, as the difference of total energies with and without a core hole, corrected on a surface for the hole's periodic images. Each functional takes the same structure, which r²SCAN+rVV10 in our DFT code relaxed, mostly from a learned potential's proposal. Each element's binding energies are tied to one measured line, so the functionals' agreement on their size shows little, and it's their changes between members that test them. The runs have a frozen core, and on our test molecules r²SCAN's 2p shifts of Al, Si, P and S were on average 6 to 7% larger than all-electron PySCF's, by up to 0.6 eV, and some metals' were off by as large a share or more. A small shift whose initial- and final-state parts nearly cancel can be off by a larger one. A member with unlike atoms of an element gives the sort that its note names. Unless the quantity names an element, that atom can be of another element from one member to the next, as the one that binds comes first. Outside metals each face has its own zero, its vacuum level, so a change of binding energy between faces includes that of their potentials, and spectra wouldn't show it as it stands. Members can differ in their site and coverage, and their own records have the known errors."], "members": [{"member": "Mo(110), with half a layer of O in threefold hollows (2×1)", "note": "2p3/2 of Si in C3H9Si, bonded to 3 C, and to O of the surface; its sort is unchecked against measurements", "r²SCAN": 100.92, "RPBE": 100.94, "PBEsol": 100.86}, {"member": "Ru(0001), with a quarter layer of O in hcp hollows (2×2)", "note": "2p3/2 of Si in C3H9Si, bonded to 3 C, and to O of the surface; its sort is unchecked against measurements", "r²SCAN": 100.84, "RPBE": 100.85, "PBEsol": 100.75}, {"member": "Ir(111), with a quarter layer of O in fcc hollows (2×2)", "note": "2p3/2 of Si in C3H9Si, bonded to 3 C, and to O of the surface; its sort is unchecked against measurements", "r²SCAN": 100.82, "RPBE": 100.84, "PBEsol": 100.72}], "agreement": {"margin": 0.1, "all methods": {"on_each_member's_sign": {"agree": 3, "disagree": 0}, "on_each_pair's_order": {"agree": 0, "disagree": 0, "too_close_to_tell": 3}}, "RPBE against r²SCAN": {"on_each_member's_sign": {"agree": 3, "disagree": 0}, "on_each_pair's_order": {"agree": 0, "disagree": 0, "too_close_to_tell": 3}, "mean_difference": 0.0167, "mean_absolute_difference_as_percent_of_the_mean_size": 0.0, "mean_absolute_difference_in_changes_between_members_as_percent_of_their_mean_size": null}, "PBEsol against r²SCAN": {"on_each_member's_sign": {"agree": 3, "disagree": 0}, "on_each_pair's_order": {"agree": 0, "disagree": 0, "too_close_to_tell": 3}, "mean_difference": -0.0833, "mean_absolute_difference_as_percent_of_the_mean_size": 0.1, "mean_absolute_difference_in_changes_between_members_as_percent_of_their_mean_size": null}}}, {"quantity": "shift from free SiHMe3's Si bonded to H and 3 C, in eV", "methods_and_checks": ["Plane-wave PAW DFT in VASP 6.6.1, as the difference of total energies with and without a core hole, corrected on a surface for the hole's periodic images. Each functional takes the same structure, which r²SCAN+rVV10 in our DFT code relaxed, mostly from a learned potential's proposal. Each element's binding energies are tied to one measured line, so the functionals' agreement on their size shows little, and it's their changes between members that test them. The runs have a frozen core, and on our test molecules r²SCAN's 2p shifts of Al, Si, P and S were on average 6 to 7% larger than all-electron PySCF's, by up to 0.6 eV, and some metals' were off by as large a share or more. A small shift whose initial- and final-state parts nearly cancel can be off by a larger one. A member with unlike atoms of an element gives the sort that its note names. Unless the quantity names an element, that atom can be of another element from one member to the next, as the one that binds comes first. Outside metals each face has its own zero, its vacuum level, so a change of binding energy between faces includes that of their potentials, and spectra wouldn't show it as it stands. Members can differ in their site and coverage, and their own records have the known errors."], "members": [{"member": "Mo(110), with half a layer of O in threefold hollows (2×1)", "note": "2p3/2 of Si in C3H9Si, bonded to 3 C, and to O of the surface; counted from free SiHMe3's Si bonded to H and 3 C; its sort is unchecked against measurements", "r²SCAN": 0.05, "RPBE": -0.07, "PBEsol": 0.03}, {"member": "Ru(0001), with a quarter layer of O in hcp hollows (2×2)", "note": "2p3/2 of Si in C3H9Si, bonded to 3 C, and to O of the surface; counted from free SiHMe3's Si bonded to H and 3 C; its sort is unchecked against measurements", "r²SCAN": 0.08, "RPBE": -0.05, "PBEsol": 0.06}, {"member": "Ir(111), with a quarter layer of O in fcc hollows (2×2)", "note": "2p3/2 of Si in C3H9Si, bonded to 3 C, and to O of the surface; counted from free SiHMe3's Si bonded to H and 3 C; its sort is unchecked against measurements", "r²SCAN": 0.56, "RPBE": 0.38, "PBEsol": 0.46}], "agreement": {"margin": 0.1, "all methods": {"on_each_member's_sign": {"agree": 1, "disagree": 0, "too_close_to_tell": 2}, "on_each_pair's_order": {"agree": 2, "disagree": 0, "too_close_to_tell": 1}}, "RPBE against r²SCAN": {"on_each_member's_sign": {"agree": 1, "disagree": 0, "too_close_to_tell": 2}, "on_each_pair's_order": {"agree": 2, "disagree": 0, "too_close_to_tell": 1}, "mean_difference": -0.143, "mean_absolute_difference_as_percent_of_the_mean_size": 62.3, "mean_absolute_difference_in_changes_between_members_as_percent_of_their_mean_size": 11.8}, "PBEsol against r²SCAN": {"on_each_member's_sign": {"agree": 1, "disagree": 0, "too_close_to_tell": 2}, "on_each_pair's_order": {"agree": 2, "disagree": 0, "too_close_to_tell": 1}, "mean_difference": -0.0467, "mean_absolute_difference_as_percent_of_the_mean_size": 20.3, "mean_absolute_difference_in_changes_between_members_as_percent_of_their_mean_size": 15.7}}}, {"quantity": "C 1s binding energy from the Fermi level, in eV", "methods_and_checks": ["Plane-wave PAW DFT in VASP 6.6.1, as the difference of total energies with and without a core hole, corrected on a surface for the hole's periodic images. Each functional takes the same structure, which r²SCAN+rVV10 in our DFT code relaxed, mostly from a learned potential's proposal. Each element's binding energies are tied to one measured line, so the functionals' agreement on their size shows little, and it's their changes between members that test them. The runs have a frozen core, and on our test molecules r²SCAN's 2p shifts of Al, Si, P and S were on average 6 to 7% larger than all-electron PySCF's, by up to 0.6 eV, and some metals' were off by as large a share or more. A small shift whose initial- and final-state parts nearly cancel can be off by a larger one. A member with unlike atoms of an element gives the sort that its note names. Unless the quantity names an element, that atom can be of another element from one member to the next, as the one that binds comes first. Outside metals each face has its own zero, its vacuum level, so a change of binding energy between faces includes that of their potentials, and spectra wouldn't show it as it stands. Members can differ in their site and coverage, and their own records have the known errors."], "members": [{"member": "Mo(110), with half a layer of O in threefold hollows (2×1)", "note": "1s of C in C3H9Si, bonded to 3 H and Si; its sort is unchecked against measurements", "r²SCAN": 284.1, "RPBE": 284.21, "PBEsol": 284.11}, {"member": "Ru(0001), with a quarter layer of O in hcp hollows (2×2)", "note": "1s of C in C3H9Si, bonded to 3 H and Si; its own record has a doubt; its sort is unchecked against measurements. With a hole in every cell the work function is under 2 eV, so the species probably draws too many electrons.", "r²SCAN": 284.15, "RPBE": 284.23, "PBEsol": 284.1}, {"member": "Ir(111), with a quarter layer of O in fcc hollows (2×2)", "note": "1s of C in C3H9Si, bonded to 3 H and Si; its sort is unchecked against measurements", "r²SCAN": 283.51, "RPBE": 283.62, "PBEsol": 283.52}], "agreement": {"margin": 0.1, "all methods": {"on_each_member's_sign": {"agree": 3, "disagree": 0}, "on_each_pair's_order": {"agree": 2, "disagree": 0, "too_close_to_tell": 1}}, "RPBE against r²SCAN": {"on_each_member's_sign": {"agree": 3, "disagree": 0}, "on_each_pair's_order": {"agree": 2, "disagree": 0, "too_close_to_tell": 1}, "mean_difference": 0.1, "mean_absolute_difference_as_percent_of_the_mean_size": 0.0, "mean_absolute_difference_in_changes_between_members_as_percent_of_their_mean_size": 4.7}, "PBEsol against r²SCAN": {"on_each_member's_sign": {"agree": 3, "disagree": 0}, "on_each_pair's_order": {"agree": 2, "disagree": 0, "too_close_to_tell": 1}, "mean_difference": -0.01, "mean_absolute_difference_as_percent_of_the_mean_size": 0.0, "mean_absolute_difference_in_changes_between_members_as_percent_of_their_mean_size": 9.4}}}, {"quantity": "shift from free SiHMe3's C bonded to 3 H and Si, in eV", "methods_and_checks": ["Plane-wave PAW DFT in VASP 6.6.1, as the difference of total energies with and without a core hole, corrected on a surface for the hole's periodic images. Each functional takes the same structure, which r²SCAN+rVV10 in our DFT code relaxed, mostly from a learned potential's proposal. Each element's binding energies are tied to one measured line, so the functionals' agreement on their size shows little, and it's their changes between members that test them. The runs have a frozen core, and on our test molecules r²SCAN's 2p shifts of Al, Si, P and S were on average 6 to 7% larger than all-electron PySCF's, by up to 0.6 eV, and some metals' were off by as large a share or more. A small shift whose initial- and final-state parts nearly cancel can be off by a larger one. A member with unlike atoms of an element gives the sort that its note names. Unless the quantity names an element, that atom can be of another element from one member to the next, as the one that binds comes first. Outside metals each face has its own zero, its vacuum level, so a change of binding energy between faces includes that of their potentials, and spectra wouldn't show it as it stands. Members can differ in their site and coverage, and their own records have the known errors."], "members": [{"member": "Mo(110), with half a layer of O in threefold hollows (2×1)", "note": "1s of C in C3H9Si, bonded to 3 H and Si; counted from free SiHMe3's C bonded to 3 H and Si; its sort is unchecked against measurements", "r²SCAN": -0.73, "RPBE": -0.79, "PBEsol": -0.72}, {"member": "Ru(0001), with a quarter layer of O in hcp hollows (2×2)", "note": "1s of C in C3H9Si, bonded to 3 H and Si; counted from free SiHMe3's C bonded to 3 H and Si; its own record has a doubt; its sort is unchecked against measurements. With a hole in every cell the work function is under 2 eV, so the species probably draws too many electrons.", "r²SCAN": -0.56, "RPBE": -0.65, "PBEsol": -0.58}, {"member": "Ir(111), with a quarter layer of O in fcc hollows (2×2)", "note": "1s of C in C3H9Si, bonded to 3 H and Si; counted from free SiHMe3's C bonded to 3 H and Si; its sort is unchecked against measurements", "r²SCAN": -0.7, "RPBE": -0.82, "PBEsol": -0.73}], "agreement": {"margin": 0.1, "all methods": {"on_each_member's_sign": {"agree": 3, "disagree": 0}, "on_each_pair's_order": {"agree": 2, "disagree": 0, "too_close_to_tell": 1}}, "RPBE against r²SCAN": {"on_each_member's_sign": {"agree": 3, "disagree": 0}, "on_each_pair's_order": {"agree": 2, "disagree": 0, "too_close_to_tell": 1}, "mean_difference": -0.09, "mean_absolute_difference_as_percent_of_the_mean_size": 13.6, "mean_absolute_difference_in_changes_between_members_as_percent_of_their_mean_size": 35.3}, "PBEsol against r²SCAN": {"on_each_member's_sign": {"agree": 3, "disagree": 0}, "on_each_pair's_order": {"agree": 2, "disagree": 0, "too_close_to_tell": 1}, "mean_difference": -0.0133, "mean_absolute_difference_as_percent_of_the_mean_size": 3.0, "mean_absolute_difference_in_changes_between_members_as_percent_of_their_mean_size": 23.5}}}, {"quantity": "shift from the substrate's own line, of a surface atom that the species has changed, in eV", "methods_and_checks": ["Plane-wave PAW DFT in VASP 6.6.1, as the difference of total energies with and without a core hole, corrected on a surface for the hole's periodic images. Each functional takes the same structure, which r²SCAN+rVV10 in our DFT code relaxed, mostly from a learned potential's proposal. Each element's binding energies are tied to one measured line, so the functionals' agreement on their size shows little, and it's their changes between members that test them. The runs have a frozen core, and on our test molecules r²SCAN's 2p shifts of Al, Si, P and S were on average 6 to 7% larger than all-electron PySCF's, by up to 0.6 eV, and some metals' were off by as large a share or more. A small shift whose initial- and final-state parts nearly cancel can be off by a larger one. A member with unlike atoms of an element gives the sort that its note names. Unless the quantity names an element, that atom can be of another element from one member to the next, as the one that binds comes first. Outside metals each face has its own zero, its vacuum level, so a change of binding energy between faces includes that of their potentials, and spectra wouldn't show it as it stands. Members can differ in their site and coverage, and their own records have the known errors."], "members": [{"member": "Mo(110), with half a layer of O in threefold hollows (2×1)", "note": "3d5/2 of surface Mo bonded to H, O and 10 Mo; its sort is unchecked against measurements", "r²SCAN": -0.05, "RPBE": -0.08, "PBEsol": -0.08}, {"member": "Ru(0001), with a quarter layer of O in hcp hollows (2×2)", "note": "3d5/2 of surface Ru bonded to H, O and 9 Ru; its sort is unchecked against measurements", "r²SCAN": 0.07, "RPBE": 0.06, "PBEsol": 0.06}], "agreement": {"margin": 0.1, "all methods": {"on_each_member's_sign": {"agree": 0, "disagree": 0, "too_close_to_tell": 2}, "on_each_pair's_order": {"agree": 1, "disagree": 0}}, "RPBE against r²SCAN": {"on_each_member's_sign": {"agree": 0, "disagree": 0, "too_close_to_tell": 2}, "on_each_pair's_order": {"agree": 1, "disagree": 0}, "mean_difference": -0.02, "mean_absolute_difference_as_percent_of_the_mean_size": null, "mean_absolute_difference_in_changes_between_members_as_percent_of_their_mean_size": 16.7}, "PBEsol against r²SCAN": {"on_each_member's_sign": {"agree": 0, "disagree": 0, "too_close_to_tell": 2}, "on_each_pair's_order": {"agree": 1, "disagree": 0}, "mean_difference": -0.02, "mean_absolute_difference_as_percent_of_the_mean_size": null, "mean_absolute_difference_in_changes_between_members_as_percent_of_their_mean_size": 16.7}}}]}